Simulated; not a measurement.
{"formula": "Rb3NaNi2Cl9", "space_group": "P-3m1", "property": "band gap", "method": {"name": "HSE06, without phonons or spin–orbit coupling", "program": "dft", "known_error": "In our tests HSE06 and r²SCAN disagreed on which magnets are half-metals, as on Co₂MnSi and Co₂FeSi, and we have no test of one spin's gap against measurement."}, "notes": ["HSE06 exaggerates a metal's splitting of the spins, and can make a half-metal of one that really has no such gap, or no moments.", "The calculation keeps the crystal's symmetry, so it could miss a gap that needs orbitals or charges to order, or atoms to pair.", "The remaining notes are on the crystal's structure and ground state.", "r²SCAN+U+rVV10 can choose the wrong magnetic order, or give one to a crystal that really has none."], "caution": "The crystal's structure or ground state is in some doubt; see the notes after the results.", "structure": {"cell": {"a": 6.955, "c": 8.646}, "sites": [["Rb", "1a", 0, 0, 0], ["Rb", "2d", "1/3", "2/3", 0.337], ["Na", "1b", 0, 0, 0.5], ["Ni", "2d", "1/3", "2/3", 0.8357], ["Cl", "3e", 0.5, 0, 0], ["Cl", "6i", 0.1749, 0.8251, 0.6856]], "relaxed_in": "r²SCAN+U+rVV10 (U = 2.4 eV on Ni)", "starting_structure": "a calculated one from the Alexandria database"}, "values": {"band_gap_eV": 0.0, "gap_of_one_spin_eV": 3.29, "sizes_of_the_largest_moments_within_atomic_spheres_μB": {"Ni": 1.53}}, "ground_state": {"method": "r²SCAN+U+rVV10", "program": "dft", "energy_above_hull_meV_per_atom": 65, "band_gap_eV": 0.0, "magnetic_order": "ferromagnetic", "kind_of_order_is_decided_in_this_method": false}, "notes_on_the_results": {"notes": ["It is a half-metal in HSE06: the minority spin has a gap of 3.29 eV, with the Fermi level about 0.4 eV above the gap's lower edge.", "In r²SCAN+U+rVV10 it is a half-metal too.", "The remaining notes are on the crystal's structure and ground state.", "The magnetic order is undecided, since the lowest states are too close to rank with confidence.", "The ground state's Fermi level lies about 0.2 eV below a gap of about 2.0 eV, with 1 hole between them for every 15 atoms.", "The crystal comes out as a metal with its U, which suits insulators: a U favours moments, and an order of charges or orbitals that would open a gap can be missed."]}, "run_times": {"this_property": ["HSE06 single point with band energies (15 atoms, 4×4×4 k-mesh, bands at 3 k-points, spin-polarised): 52 s on 16 vCPUs (AMD EPYC).", "HSE06 single point with band energies (15 atoms, 4×4×4 k-mesh, bands at 3 k-points, spin-polarised): 81 s on 32 vCPUs (Intel Xeon).", "PBEsol+U single point, 2 runs (15 atoms, 9 k-points, spin-polarised): 9 to 10 s each on 4 vCPUs (Intel Xeon).", "PBEsol+U search for the lowest filling of the orbitals (15 atoms, 9 k-points, spin-polarised, light settings): 5 s on 4 vCPUs (Intel Xeon).", "Together these used 59 vCPU-minutes."]}}